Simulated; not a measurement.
{"formula": "SrFe(AsO4)2", "space_group": "C2/m", "property": "phonon spectrum", "method": {"name": "harmonic phonons by finite displacements in r²SCAN+U", "program": "Our DFT code for the forces and phonopy 4.13 for the interpolation, with our own scripts for the force constants and sums", "known_error": "In our tests of r²SCAN, 11 of 136 crystals with a measured structure had an imaginary mode, and in 7 crystals whose lowest mode was at 20i to 73i cm⁻¹, VASP's lay within 9 cm⁻¹ of it."}, "notes": ["The force constants are from frozen waves at 8 distinct wavevectors, on a superlattice that is at least 9 Å across.", "Its magnetic state has less symmetry than its space group, as has any distortion that comes with it, which can split modes, and where it makes two kinds of one named point, the softer is listed.", "The LO–TO splitting is from Born charges and ε∞ found by perturbation theory in our DFT code with PBEsol+U, on the crystal as relaxed in PBEsol+U, with a U of 3.5 eV on Fe, so the longitudinal modes and the highest frequency are less sure than the rest.", "The optical frequencies at Γ are without the shift of the longitudinal modes.", "The zone's boundary is listed only where a wave doubles the cell.", "The dispersion's lines are in the reciprocal axes of the conventional cell, and run from Γ up to the wave that doubles the primitive cell. A point with * is interpolated, which is least sure for the lowest branches, and can make a real mode imaginary. At ζ = 0 the longitudinal modes have their shift for that direction. On a superlattice under 10 Å across, a low mode with * can be off by half or more, as one was in our test of HfVGe. The moments make some equivalent directions unlike. Each line is only one of those, and its indices don't say which.", "A negative frequency is an imaginary one.", "Wavevectors q are in the reciprocal axes of the conventional cell.", "The remaining notes are on the crystal's structure and ground state.", "In our tests on oxides, the gap in r²SCAN with a U missed measured ones by 0.5 eV on average, and was about as often too wide as too narrow.", "r²SCAN+U can choose the wrong magnetic order, or give one to a crystal that really has none."], "caution": "Some of these results are doubtful; see the notes after them.", "structure": {"cell": {"a": 7.859, "b": 5.463, "c": 7.475, "beta": 95.24}, "sites": [["Sr", "2a", 0, 0, 0], ["Fe", "2c", 0, 0, 0.5], ["As", "4i", 0.3756, 0, 0.7147], ["O", "4i", 0.2323, 0, 0.5273], ["O", "4i", 0.3059, 0, 0.917], ["O", "8j", 0.0031, 0.2452, 0.3021]], "relaxed_in": "r²SCAN+U (U = 2.5 eV on Fe)", "starting_structure": "a guess, made by putting other elements into a structure that a learned potential had relaxed, and scaling its cell"}, "values": {"has_imaginary_modes": true, "most_imaginary_frequency_cm-1": -82, "most_imaginary_at": "q = (0, 0, 1/2)", "highest_frequency_cm-1": 909, "optical_frequencies_at_gamma_cm-1": [-30, 104, 107, 117, 137, 146, 162, 187, 206, 223, 227, 258, 264, 314, 325, 331, 342, 354, 360, 370, 401, 421, 439, 505, 521, 683, 752, 754, 760, 832, 843, 879, 902], "highest_longitudinal_frequency_at_gamma_cm-1": 909, "frequencies_at_zone_boundary_cm-1": {"q = (0, 0, 1/2)": [-82, -30, 58, 67, 83, 89, 114, 137, 148, 178, 197, 215, 217, 240, 269, 270, 287, 331, 333, 352, 353, 360, 368, 400, 423, 469, 504, 538, 682, 754, 755, 759, 842, 853, 903, 905], "q = (1, 0, 0)": [-76, 16, 65, 109, 116, 124, 137, 144, 153, 175, 184, 209, 225, 245, 256, 258, 259, 282, 293, 348, 350, 375, 378, 434, 441, 446, 499, 556, 681, 736, 755, 819, 844, 847, 882, 891], "q = (1, 0, 1/2)": [-59, 77, 89, 98, 117, 130, 139, 139, 143, 154, 187, 213, 225, 240, 253, 258, 262, 270, 294, 347, 361, 370, 388, 422, 440, 464, 485, 562, 681, 736, 755, 817, 844, 846, 882, 893], "q = (1/2, 1/2, 0)": [10, 66, 82, 90, 115, 131, 145, 155, 158, 200, 217, 232, 239, 244, 253, 262, 262, 307, 313, 346, 348, 369, 392, 427, 440, 447, 472, 543, 735, 736, 793, 810, 837, 866, 884, 889], "q = (1/2, 1/2, 1/2)": [64, 68, 77, 105, 107, 133, 143, 146, 163, 196, 214, 225, 244, 251, 252, 257, 260, 304, 306, 344, 344, 370, 399, 422, 433, 450, 483, 539, 736, 740, 794, 817, 829, 855, 884, 893]}, "dispersion_cm-1": {"(ζ, 0, 0)": {"ζ = 0": [-30, 0, 0, 0, 107, 107, 117, 137, 146, 163, 187, 206, 223, 230, 264, 286, 314, 325, 331, 354, 359, 365, 370, 401, 421, 458, 505, 525, 683, 754, 760, 832, 843, 851, 889, 902], "ζ = 1/2*": [-49, -8, 64, 84, 97, 113, 120, 141, 149, 160, 182, 209, 232, 248, 255, 258, 283, 304, 322, 330, 368, 374, 378, 422, 432, 455, 484, 551, 682, 746, 755, 833, 845, 847, 882, 898], "ζ = 1": [-76, 16, 65, 109, 116, 124, 137, 144, 153, 175, 184, 209, 225, 245, 256, 258, 259, 282, 293, 348, 350, 375, 378, 434, 441, 446, 499, 556, 681, 736, 755, 819, 844, 847, 882, 891]}, "(0, ζ, 0)": {"ζ = 0": [0, 0, 0, 50, 104, 107, 117, 137, 147, 162, 187, 206, 223, 227, 258, 314, 325, 326, 342, 354, 356, 359, 370, 401, 422, 439, 505, 521, 683, 752, 760, 832, 843, 851, 879, 902], "ζ = 1/2*": [-18, 63, 77, 102, 122, 124, 145, 149, 170, 200, 215, 221, 231, 244, 247, 263, 299, 301, 316, 333, 354, 355, 405, 427, 429, 442, 493, 535, 721, 750, 792, 811, 829, 869, 882, 891], "ζ = 1": [-76, 16, 65, 109, 116, 124, 137, 144, 153, 175, 184, 209, 225, 245, 256, 258, 259, 282, 293, 348, 350, 375, 378, 434, 441, 446, 499, 556, 681, 736, 755, 819, 844, 847, 882, 891]}, "(0, 0, ζ)": {"ζ = 0": [-30, 0, 0, 0, 104, 107, 117, 137, 146, 187, 189, 206, 223, 229, 259, 264, 314, 331, 333, 342, 354, 359, 370, 401, 421, 470, 505, 536, 683, 754, 754, 760, 843, 853, 902, 906], "ζ = 1/4*": [-61, -19, 35, 55, 84, 97, 125, 130, 151, 181, 195, 210, 221, 235, 262, 266, 302, 331, 333, 348, 354, 360, 369, 400, 422, 469, 505, 537, 682, 754, 754, 759, 843, 853, 902, 906], "ζ = 1/2": [-82, -30, 58, 67, 83, 89, 114, 137, 148, 178, 197, 215, 217, 240, 269, 270, 287, 331, 333, 352, 353, 360, 368, 400, 423, 469, 504, 538, 682, 754, 755, 759, 842, 853, 903, 905]}}, "density_of_states": {"bin_width_cm-1": 50, "percent_of_modes": [2, 7, 10, 8, 10, 9, 8, 7, 8, 3, 2, 1, 0, 1, 4, 3, 6, 7, 1], "percent_imaginary": 1.6}, "mean_frequency_cm-1": null, "zero_point_energy_meV_per_atom": null, "vibrational_entropy_J_per_K_mol_atoms": null, "isochoric_heat_capacity_J_per_K_mol_atoms": null}, "ground_state": {"method": "r²SCAN+U", "program": "our DFT code", "energy_above_hull_meV_per_atom": 92, "magnetic_order": "antiferromagnetic"}, "notes_on_the_results": {"notes": ["There are imaginary modes at 4 of the 8 wavevectors that were calculated. The lowest calculated mode is 82i cm⁻¹ at q = (0, 0, 1/2). It has 80% of its kinetic energy on O and 12% on Sr, and moves the atoms mostly along b. O moves furthest. So the crystal would distort at 0 K, unless zero-point motion prevents it. Heat can make such a structure stable, which harmonic phonons can't show.", "The sums over the modes don't count as values, since they need every mode to be real. With every imaginary mode, which is 1.6% of all, taken as a real one of the same size, the sums over the zone give a mean frequency of 381 cm⁻¹, a zero-point energy of 70.8 meV per atom, and at 298 K an entropy of 21.1 and a heat capacity of 18.5 J/(K·mol of atoms). The lowest gap in the spectrum runs from 512 to 521 cm⁻¹.", "The forces are those of its calculated antiferromagnetic order at 0 K."]}, "run_times": {"this_property": ["Our DFT code, r²SCAN+U single point, 178 runs (spin-polarised): from 50 s (24 atoms, 240 k-points) to 4.0 min (48 atoms, 120 k-points) on 16 vCPUs, summing to 5.2 h.", "Our DFT code, PBEsol+U single point, 3 runs (24 atoms, spin-polarised): from 8 s (45 k-points) to 18 s (128 k-points) on 16 vCPUs, summing to 37 s.", "Our DFT code, PBEsol+U single point, 2 runs (24 atoms, 16 k-points, spin-polarised, light settings): 8 s each on 4 vCPUs (AMD EPYC).", "Our DFT code, PBEsol+U search for the lowest filling of the orbitals, 2 runs (24 atoms, 12 k-points, spin-polarised, light settings): 6 to 7 s each on 4 vCPUs (AMD EPYC).", "Our DFT code, PBEsol+U relaxation (24 atoms, 72 k-points, spin-polarised, 11 steps): 34 s on 16 vCPUs (AMD EPYC).", "Our DFT code, PBEsol+U single point with band energies, 3 runs (24 atoms, 128 k-points, spin-polarised): from 15 s (bands at 15 k-points) to 38 s (bands at 39 k-points) on 16 vCPUs, summing to 87 s.", "Our DFT code, PBEsol+U DFPT permittivity and Born charges with their ground state (24 atoms, 128 k-points, further k-points of its own for the field's response, spin-polarised): 2.0 min on 16 vCPUs (AMD EPYC).", "phonopy, phonon spectrum and thermal properties from given force constants (12 atoms): 6 s on 4 vCPUs (AMD EPYC).", "phonopy, phonon density of states from given force constants (12 atoms): 3 s on 4 vCPUs (AMD EPYC).", "phonopy, phonon dispersion from given force constants (12 atoms): 2 s on 4 vCPUs (AMD EPYC).", "Together these used 85 vCPU-hours."]}}